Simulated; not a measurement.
{"formula": "Sr4Fe3InO12", "space_group": "Im-3m", "property": "Bader charges", "method": {"name": "r²SCAN+U (U = 2.5 eV on Fe), with Bader's analysis of the density", "program": "our DFT code", "known_error": "In our tests on over 100 crystals, our DFT code's and VASP's mean charges of an element differed by 0.01 e in the median, and by about 0.3 e at most, in perchlorates, where our DFT code's match a calculation with all the electrons."}, "notes": ["Sites are numbered by element in the order of the structure's list, and are given only where an element's atoms differ by 0.05 e or more.", "A Bader charge is not an oxidation state: in a salt it's usually smaller, and in an alloy it also counts how the atoms share the space.", "Our own script averages the atoms' charges, and gives any maximum of the density on a bond between two like atoms of a non-metal or metalloid to those atoms.", "Electrons between the atoms, as in an electride, count as an atom's unless the density has a maximum there.", "The remaining notes are on the crystal's structure and ground state.", "r²SCAN+U can choose the wrong magnetic order, or give one to a crystal that really has none."], "caution": "The crystal's structure or ground state is in some doubt; see the notes after the results.", "structure": {"cell": {"a": 7.819}, "sites": [["Sr", "8c", 0.25, 0.25, 0.25], ["Fe", "6b", 0, 0.5, 0.5], ["In", "2a", 0, 0, 0], ["O", "12d", 0.25, 0, 0.5], ["O", "12e", 0.2663, 0, 0]], "relaxed_in": "r²SCAN+U (U = 2.5 eV on Fe)", "starting_structure": "a calculated one from the Alexandria database"}, "values": {"mean_charges_e": {"Sr": 1.64, "Fe": 1.98, "In": 2.01, "O": -1.21}, "charges_of_unlike_sites_e": {"O1": -1.18, "O2": -1.24}, "mean_basin_volumes_Å3": {"Sr": 15.6, "Fe": 6.6, "In": 10.1, "O": 12.2}}, "ground_state": {"method": "r²SCAN+U", "program": "our DFT code", "energy_above_hull_meV_per_atom": 39, "magnetic_order": "ferromagnetic"}, "notes_on_the_results": {"notes": ["The remaining notes are on the crystal's structure and ground state.", "The Fe ions lie on a symmetry axis and, by a rough count from the net moment, may have their d level partly filled, and no run started from a Jahn–Teller distortion that alternates from ion to ion. So r²SCAN+U could have missed a gap that needs such a distortion, or an order of the orbitals or charges.", "The crystal comes out as a metal with its U, which suits insulators: a U favours moments, and an order of charges or orbitals that would open a gap can be missed."]}, "run_times": {"this_property": ["Our DFT code, r²SCAN+U single point with Bader charges (20 atoms, 8×8×8 k-mesh, spin-polarised): 25 s on 16 vCPUs (AMD EPYC)."]}}